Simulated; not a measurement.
{"formula": "C2H3KN8O2", "space_group": "P-1", "property": "band gap under pressure", "method": {"name": "r²SCAN+rVV10, from cells of slightly less and more volume with the shape and atoms relaxed, at 0 K", "program": "dft", "known_error": "In our tests of r²SCAN on nine mostly stiff crystals without moments, the gap's dE/d ln V was on average 1.0 eV from the measured one and its dE/dP 7 meV per GPa, though a soft crystal's error per GPa can be many times that."}, "notes": ["The remaining notes are on the crystal's structure and ground state.", "The gap in r²SCAN+rVV10 is typically 20 to 30% too narrow, by our tests."], "caution": "Some of these results are doubtful; see the notes after them.", "structure": {"cell": {"a": 4.584, "b": 6.789, "c": 11.375, "alpha": 83.32, "beta": 86.68, "gamma": 74.77}, "sites": [["K", "2i", 0.0827, 0.2133, 0.1132], ["C", "2i", 0.411, 0.7886, 0.5309], ["C", "2i", 0.4933, 0.2531, 0.6771], ["O", "2i", 0.2426, 0.3794, 0.8863], ["O", "2i", 0.3624, 0.8191, 0.0261], ["N", "2i", 0.2197, 0.3715, 0.6593], ["N", "2i", 0.2294, 0.8797, 0.616], ["N", "2i", 0.3312, 0.3339, 0.4262], ["N", "2i", 0.3304, 0.8239, 0.4141], ["N", "2i", 0.3581, 0.3183, 0.3092], ["N", "2i", 0.364, 0.8109, 0.2178], ["N", "2i", 0.3823, 0.808, 0.7156], ["N", "2i", 0.4981, 0.2544, 0.8805], ["H", "2i", 0.0889, 0.4284, 0.7281], ["H", "2i", 0.1218, 0.9282, 0.3951], ["H", "2i", 0.1439, 0.4061, 0.5751]], "relaxed_in": "r²SCAN+rVV10", "starting_structure": "a measured one from the Crystallography Open Database"}, "values": {"gap_slope_with_pressure_meV_per_GPa": -9.9, "gap_slope_with_log_volume_eV": 0.22, "least_direct_gap_slope_with_log_volume_eV": 0.22, "hydrostatic_bulk_modulus_GPa": 21.8}, "ground_state": {"method": "r²SCAN+rVV10", "program": "dft", "energy_above_hull_meV_per_atom": 365, "band_gap_eV": 2.83, "magnetic_order": "none"}, "notes_on_the_results": {"notes": ["With 2% less and more volume (steps of 0.02 in ln V), and the shape and atoms relaxed, the pressure changes by +0.47 and −0.40 GPa, which is a bulk modulus of 21.8 GPa. Each 1% of volume changes a by 0.36%, b by 0.65% and c by 0.10%, and the angles too.", "The r²SCAN+rVV10 gap changes by −4 meV when squeezed and by +4 meV when stretched, so dE/d ln V is 0.22 eV and dE/dP is −9.9 meV per GPa.", "The gap stays direct, so the least direct gap has nearly the same slope.", "A slope of under 1 eV in the volume is within the method's error, so even its sign is unsure.", "The remaining notes are on the crystal's structure and ground state.", "Its volume ends 5% smaller than in the measured structure from which it began."]}, "run_times": {"this_property": ["r²SCAN+rVV10 relaxation in a fixed cell, 11 runs (32 atoms, 128 k-points): from 27 s (4 steps) to 70 s (10 steps) on 16 vCPUs (AMD EPYC), summing to 9.2 min.", "r²SCAN+rVV10 single point with band energies, 3 runs (32 atoms, 30 k-points, bands at 36 k-points): 9 to 10 s each on 16 vCPUs (AMD EPYC), summing to 29 s.", "Together these used 2.6 vCPU-hours."]}}